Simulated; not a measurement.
{"series": "Ions by the loss of Cl from ZrCl(NH2)ₙ, in the gas", "what_changes": "the number of NH2 ligands, n", "about": "These values are gathered from the members' own records, and the series may have further members that aren't given here. A pair of members is compared in the methods that have both. The methods disagree on it if two put it in opposite orders, each by more than any stated margin, and it's otherwise too close to tell if one is within that margin. Signs are counted likewise. A percentage is null where the mean size is within the margin. Agreement between methods doesn't show that they're right.", "quantities": [{"quantity": "the threshold at 0 K of dissociative attachment, with the electron on what is lost, in eV", "methods_and_checks": ["A threshold is the least energy that an electron has to bring for the parts at rest, with no barrier or resonance calculated, and a negative one means that the step gives out energy. Single points in PySCF, in a triple-zeta basis with diffuse functions (quadruple zeta for CCSD(T)), on ωB97X-D3(BJ) structures, with a shared spin–orbit shift and, unless the value is vertical, zero-point energy. A member may never have been made. Each ion has the lowest form that any start reached. Other isomers weren't searched for, and may lie lower. Thresholds of attachment aren't checked against measurements."], "members": [{"member": "e⁻ + ZrCl → Zr + Cl⁻", "note": "The doublet of ZrCl lies too close to its quartet to be sure of its spin. One determinant may give only part of the spin–orbit lowering of the free Zr, so thresholds that produce it may be too high.", "ωB97M-V": 1.05, "PBE0-D3(BJ)": 1.49, "r²SCAN-D4": 1.52, "B2GP-PLYP-D3(BJ)": 1.11, "CCSD(T)": 0.96}, {"member": "e⁻ + ZrCl(NH2) → Zr(NH2) + Cl⁻", "note": "The methods disagree on the spin of Zr(NH2): the quartet is lower in PBE0-D3(BJ) and r²SCAN-D4, by up to 0.06 eV. The relaxed Zr(NH2) is taken as the doublet in every method. The singlet of ZrCl(NH2) lies too close to its triplet to be sure of its spin. Its own record has more doubts.", "ωB97M-V": 1.54, "PBE0-D3(BJ)": 1.83, "r²SCAN-D4": 1.84, "B2GP-PLYP-D3(BJ)": 1.72, "CCSD(T)": 1.51}, {"member": "e⁻ + ZrCl(NH2)2 → Zr(NH2)2 + Cl⁻", "note": "The methods disagree on the spin of Zr(NH2)2: the triplet is lower in PBE0-D3(BJ) and r²SCAN-D4, by up to 0.05 eV. The relaxed Zr(NH2)2 is taken as the singlet in every method. In ωB97M-V, Zr(NH2)2 is a mixture of spins (⟨S²⟩ is 0.58, against 0.00 for a pure singlet), and no energy is corrected for that.", "ωB97M-V": 1.89, "PBE0-D3(BJ)": 1.96, "r²SCAN-D4": 1.98, "B2GP-PLYP-D3(BJ)": 2.04, "CCSD(T)": 1.95}, {"member": "e⁻ + ZrCl(NH2)3 → Zr(NH2)3 + Cl⁻", "ωB97M-V": 1.67, "PBE0-D3(BJ)": 1.65, "r²SCAN-D4": 1.64, "B2GP-PLYP-D3(BJ)": 1.76, "CCSD(T)": 1.69}], "agreement": {"margin": 0.05, "all methods": {"on_each_member's_sign": {"agree": 4, "disagree": 0}, "on_each_pair's_order": {"agree": 5, "disagree": 1}}, "PBE0-D3(BJ) against ωB97M-V": {"on_each_member's_sign": {"agree": 4, "disagree": 0}, "on_each_pair's_order": {"agree": 5, "disagree": 1}, "mean_difference": 0.195, "mean_absolute_difference_as_percent_of_the_mean_size": 13.3, "mean_absolute_difference_in_changes_between_members_as_percent_of_their_mean_size": 60.4}, "r²SCAN-D4 against ωB97M-V": {"on_each_member's_sign": {"agree": 4, "disagree": 0}, "on_each_pair's_order": {"agree": 5, "disagree": 1}, "mean_difference": 0.208, "mean_absolute_difference_as_percent_of_the_mean_size": 14.5, "mean_absolute_difference_in_changes_between_members_as_percent_of_their_mean_size": 64.5}, "B2GP-PLYP-D3(BJ) against ωB97M-V": {"on_each_member's_sign": {"agree": 4, "disagree": 0}, "on_each_pair's_order": {"agree": 5, "disagree": 0, "too_close_to_tell": 1}, "mean_difference": 0.12, "mean_absolute_difference_as_percent_of_the_mean_size": 7.8, "mean_absolute_difference_in_changes_between_members_as_percent_of_their_mean_size": 15.8}, "CCSD(T) against ωB97M-V": {"on_each_member's_sign": {"agree": 4, "disagree": 0}, "on_each_pair's_order": {"agree": 6, "disagree": 0}, "mean_difference": -0.01, "mean_absolute_difference_as_percent_of_the_mean_size": 3.3, "mean_absolute_difference_in_changes_between_members_as_percent_of_their_mean_size": 18.9}}}, {"quantity": "the threshold at 0 K of dissociative ionisation, in eV", "methods_and_checks": ["A threshold is the least energy that an electron has to bring for the parts at rest, with no barrier or resonance calculated, and a negative one means that the step gives out energy. Single points in PySCF, in a triple-zeta basis with diffuse functions (quadruple zeta for CCSD(T)), on ωB97X-D3(BJ) structures, with a shared spin–orbit shift and, unless the value is vertical, zero-point energy. A member may never have been made. Each ion has the lowest form that any start reached. Other isomers weren't searched for, and may lie lower. The check that follows covers only the members that are marked as within it. On 16 measured thresholds of dissociative ionisation (of halomethanes, three hydrides and three carbonyls), ωB97M-V is off by a mean of 0.25 eV (2.1%), which passes the limit of 3% that was set beforehand, as do its trends."], "members": [{"member": "e⁻ + ZrCl → Zr⁺ + Cl + 2 e⁻", "note": "The doublet of ZrCl lies too close to its quartet to be sure of its spin. One determinant may give only part of the spin–orbit lowering of the free Zr⁺, so thresholds that produce it may be too high.", "ωB97M-V": 11.2, "PBE0-D3(BJ)": 11.33, "r²SCAN-D4": 11.45, "B2GP-PLYP-D3(BJ)": 11.14, "CCSD(T)": 11.11}, {"member": "e⁻ + ZrCl(NH2) → Zr(NH2)⁺ + Cl + 2 e⁻", "note": "The singlet of ZrCl(NH2) lies too close to its triplet to be sure of its spin.", "ωB97M-V": 11.2, "PBE0-D3(BJ)": 11.23, "r²SCAN-D4": 11.29, "B2GP-PLYP-D3(BJ)": 11.24, "CCSD(T)": 11.26}, {"member": "e⁻ + ZrCl(NH2)2 → Zr(NH2)2⁺ + Cl + 2 e⁻", "ωB97M-V": 11.45, "PBE0-D3(BJ)": 11.4, "r²SCAN-D4": 11.47, "B2GP-PLYP-D3(BJ)": 11.47, "CCSD(T)": 11.51}, {"member": "e⁻ + ZrCl(NH2)3 → Zr(NH2)3⁺ + Cl + 2 e⁻", "ωB97M-V": 10.98, "PBE0-D3(BJ)": 10.89, "r²SCAN-D4": 10.95, "B2GP-PLYP-D3(BJ)": 11.01, "CCSD(T)": 11.03}], "agreement": {"margin": 0.05, "all methods": {"on_each_member's_sign": {"agree": 4, "disagree": 0}, "on_each_pair's_order": {"agree": 4, "disagree": 1, "too_close_to_tell": 1}}, "PBE0-D3(BJ) against ωB97M-V": {"on_each_member's_sign": {"agree": 4, "disagree": 0}, "on_each_pair's_order": {"agree": 5, "disagree": 0, "too_close_to_tell": 1}, "mean_difference": 0.005, "mean_absolute_difference_as_percent_of_the_mean_size": 0.7, "mean_absolute_difference_in_changes_between_members_as_percent_of_their_mean_size": 52.5}, "r²SCAN-D4 against ωB97M-V": {"on_each_member's_sign": {"agree": 4, "disagree": 0}, "on_each_pair's_order": {"agree": 4, "disagree": 0, "too_close_to_tell": 2}, "mean_difference": 0.0825, "mean_absolute_difference_as_percent_of_the_mean_size": 0.9, "mean_absolute_difference_in_changes_between_members_as_percent_of_their_mean_size": 64.5}, "B2GP-PLYP-D3(BJ) against ωB97M-V": {"on_each_member's_sign": {"agree": 4, "disagree": 0}, "on_each_pair's_order": {"agree": 5, "disagree": 0, "too_close_to_tell": 1}, "mean_difference": 0.0075, "mean_absolute_difference_as_percent_of_the_mean_size": 0.3, "mean_absolute_difference_in_changes_between_members_as_percent_of_their_mean_size": 22.0}, "CCSD(T) against ωB97M-V": {"on_each_member's_sign": {"agree": 4, "disagree": 0}, "on_each_pair's_order": {"agree": 5, "disagree": 0, "too_close_to_tell": 1}, "mean_difference": 0.02, "mean_absolute_difference_as_percent_of_the_mean_size": 0.6, "mean_absolute_difference_in_changes_between_members_as_percent_of_their_mean_size": 32.6}}}, {"quantity": "the threshold at 0 K of dissociative attachment, with the electron on what remains, in eV", "methods_and_checks": ["A threshold is the least energy that an electron has to bring for the parts at rest, with no barrier or resonance calculated, and a negative one means that the step gives out energy. Single points in PySCF, in a triple-zeta basis with diffuse functions (quadruple zeta for CCSD(T)), on ωB97X-D3(BJ) structures, with a shared spin–orbit shift and, unless the value is vertical, zero-point energy. A member may never have been made. Each ion has the lowest form that any start reached. Other isomers weren't searched for, and may lie lower. Thresholds of attachment aren't checked against measurements."], "members": [{"member": "e⁻ + ZrCl → Zr⁻ + Cl", "note": "The doublet of ZrCl lies too close to its quartet to be sure of its spin. One determinant may give only part of the spin–orbit lowering of the free Zr⁻, so thresholds that produce it may be too high.", "ωB97M-V": 4.35, "PBE0-D3(BJ)": 4.4, "r²SCAN-D4": 4.42, "B2GP-PLYP-D3(BJ)": 4.43, "CCSD(T)": 4.17}, {"member": "e⁻ + ZrCl(NH2) → Zr(NH2)⁻ + Cl", "note": "The singlet of ZrCl(NH2) lies too close to its triplet to be sure of its spin. In the reference determinant of B2GP-PLYP-D3(BJ), Zr(NH2)⁻ is a mixture of spins (⟨S²⟩ is 2.16, against 2.00 for a pure triplet), which makes B2GP-PLYP-D3(BJ) less sure.", "ωB97M-V": 4.7, "PBE0-D3(BJ)": 4.77, "r²SCAN-D4": 4.83, "B2GP-PLYP-D3(BJ)": 4.84, "CCSD(T)": 4.58}, {"member": "e⁻ + ZrCl(NH2)2 → Zr(NH2)2⁻ + Cl", "note": "In the reference determinant of B2GP-PLYP-D3(BJ), Zr(NH2)2⁻ is a mixture of spins (⟨S²⟩ is 0.95, against 0.75 for a pure doublet), which makes B2GP-PLYP-D3(BJ) less sure.", "ωB97M-V": 4.99, "PBE0-D3(BJ)": 5.03, "r²SCAN-D4": 5.14, "B2GP-PLYP-D3(BJ)": 5.05, "CCSD(T)": 4.85}, {"member": "e⁻ + ZrCl(NH2)3 → Zr(NH2)3⁻ + Cl", "ωB97M-V": 5.17, "PBE0-D3(BJ)": 5.14, "r²SCAN-D4": 5.22, "B2GP-PLYP-D3(BJ)": 5.07, "CCSD(T)": 4.91}], "agreement": {"margin": 0.05, "all methods": {"on_each_member's_sign": {"agree": 4, "disagree": 0}, "on_each_pair's_order": {"agree": 5, "disagree": 0, "too_close_to_tell": 1}}, "PBE0-D3(BJ) against ωB97M-V": {"on_each_member's_sign": {"agree": 4, "disagree": 0}, "on_each_pair's_order": {"agree": 6, "disagree": 0}, "mean_difference": 0.0325, "mean_absolute_difference_as_percent_of_the_mean_size": 1.0, "mean_absolute_difference_in_changes_between_members_as_percent_of_their_mean_size": 11.3}, "r²SCAN-D4 against ωB97M-V": {"on_each_member's_sign": {"agree": 4, "disagree": 0}, "on_each_pair's_order": {"agree": 6, "disagree": 0}, "mean_difference": 0.1, "mean_absolute_difference_as_percent_of_the_mean_size": 2.1, "mean_absolute_difference_in_changes_between_members_as_percent_of_their_mean_size": 13.1}, "B2GP-PLYP-D3(BJ) against ωB97M-V": {"on_each_member's_sign": {"agree": 4, "disagree": 0}, "on_each_pair's_order": {"agree": 5, "disagree": 0, "too_close_to_tell": 1}, "mean_difference": 0.045, "mean_absolute_difference_as_percent_of_the_mean_size": 2.0, "mean_absolute_difference_in_changes_between_members_as_percent_of_their_mean_size": 26.9}, "CCSD(T) against ωB97M-V": {"on_each_member's_sign": {"agree": 4, "disagree": 0}, "on_each_pair's_order": {"agree": 6, "disagree": 0}, "mean_difference": -0.175, "mean_absolute_difference_as_percent_of_the_mean_size": 3.6, "mean_absolute_difference_in_changes_between_members_as_percent_of_their_mean_size": 16.7}}}]}